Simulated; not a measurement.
{"formula": "HfZrTiPd4As4", "space_group": "Pm", "property": "relaxed structure and formation energy", "method": {"name": "r²SCAN", "program": "dft", "known_error": "On compounds other than oxides and halides in our tests, it missed measured formation enthalpies by 0.06 eV per atom and volumes by 1.6% on average. Its competing phases and elements may have used any of our builds. Put on one zero, their energies agreed within 0.13 meV per atom in nine of ten, but about one magnetic run in fifty ended in another state."}, "notes": ["A learned potential took the relaxation's first steps, and DFT finished it. No distortion of lower symmetry was looked for, except any that an order of spins or orbitals brings, so the crystal may be unstable against one.", "The values with spin–orbit coupling rest on a further run, with no atom moved. All the others leave it out.", "The hull is built from a list of measured and predicted phases of these elements, in the same method. Most of those were relaxed by a learned potential and then loosely by DFT, which in a few left the potential's cell as it was.", "In our tests the cohesive energies of 22 transition metals missed by 0.4 eV per atom on average, and a compound carries its elements' errors in proportion.", "The states at the Fermi level are averaged over about 0.1 eV.", "A label such as Pd1 counts that element's sites, in the structure's order.", "Our list of phases has no other structure of this formula, so none was compared."], "values": {"formation_energy_eV_per_atom": -0.837, "energy_above_hull_meV_per_atom": 17, "cohesive_energy_eV_per_atom": 4.89, "band_gap_eV": 0.0, "states_at_fermi_level_per_eV_per_atom": 0.14, "unenhanced_sommerfeld_coefficient_mJ_per_K2_per_mol_of_atoms": 0.32, "density_g_per_cm3": 8.92, "volume_Å3_per_atom": 17.65, "magnetic_order": "none", "formation_energy_with_spin_orbit_eV_per_atom": -0.834, "band_gap_with_spin_orbit_eV": 0.0, "states_at_fermi_level_with_spin_orbit_per_eV_per_atom": 0.14, "dimensions_of_bonding": 3, "is_polar": true, "nearest_neighbours_Å": {"Pd–As": 2.47, "Hf–As": 2.63, "Ti–As": 2.7, "Zr–As": 2.72}, "neighbours": {"Hf": "5 As (1 at 2.63, 2 at 2.70 and 2 at 2.85 Å), 6 Pd at 2.97 to 3.22 Å and 2 Ti at 3.35 and 3.47 Å", "Zr": "5 As (2 at 2.72, 1 at 2.75 and 2 at 2.89 Å), 6 Pd at 2.92 to 3.16 Å and 2 Ti at 3.51 Å", "Ti": "5 As (1 at 2.70, 2 at 2.71 and 2 at 2.80 Å), 6 Pd at 2.91 to 3.21 Å, 2 Hf at 3.35 and 3.47 Å and 2 Zr at 3.51 Å", "Pd1": "4 As (1 at 2.48, 2 at 2.54 and 1 at 2.65 Å), 2 Pd at 2.88 Å, 1 Hf at 2.97 Å, 2 Zr at 3.02 Å and 1 Ti at 3.21 Å [PdAs₄ tetrahedron, angles 92 to 119°]", "Pd2": "4 As (2 at 2.53, 1 at 2.54 and 1 at 2.75 Å), 2 Pd at 2.79 Å, 1 Ti at 2.91 Å, 2 Zr at 2.95 Å and 1 Hf at 3.22 Å [PdAs₄ tetrahedron, angles 96 to 116°]", "Pd3 and Pd4": "4 As at 2.47 to 2.73 Å, 2 Pd at 2.79 to 2.88 Å, 1 Zr at 2.92 to 3.16 Å, 2 Ti at 2.96 to 3.00 Å and 2 Hf at 3.01 to 3.02 Å [PdAs₄ tetrahedron, angles 94 to 118°]", "As1": "4 Pd (1 at 2.48, 2 at 2.57 and 1 at 2.75 Å), 1 Hf at 2.63 Å and 2 Zr at 2.89 Å", "As2": "4 Pd (2 at 2.49, 1 at 2.54 and 1 at 2.65 Å), 1 Ti at 2.70 Å and 2 Zr at 2.72 Å", "As3": "4 Pd (1 at 2.47, 2 at 2.54 and 1 at 2.73 Å), 2 Ti at 2.71 Å, 1 Zr at 2.75 Å and 2 Hf at 2.85 Å", "As4": "4 Pd (1 at 2.51, 2 at 2.53 and 1 at 2.65 Å), 2 Hf at 2.70 Å and 2 Ti at 2.80 Å"}, "shortest_distances_of_other_pairs_Å": {"Hf–Hf": 3.89, "Zr–Zr": 3.89, "Ti–Ti": 3.89}, "lowest_mixture_of_other_formulas": [{"formula": "Zr3Pd4As4", "space_group": "Pm", "share_of_atoms": 0.333, "formation_energy_eV_per_atom": -0.934, "structure_is_from": "OQMD"}, {"formula": "Hf3Pd4As4", "space_group": "Pm", "share_of_atoms": 0.232, "formation_energy_eV_per_atom": -0.847, "structure_is_from": "OQMD"}, {"formula": "HfPd5As", "space_group": "P4/mmm", "share_of_atoms": 0.194, "formation_energy_eV_per_atom": -0.684, "structure_is_from": "Alexandria"}, {"formula": "TiAs", "space_group": "P6_3/mmc", "share_of_atoms": 0.182, "formation_energy_eV_per_atom": -1.06, "structure_is_from": "the Materials Project"}, {"formula": "PdAs2", "space_group": "Pa-3", "share_of_atoms": 0.059, "formation_energy_eV_per_atom": -0.345, "structure_is_from": "the Materials Project"}], "energy_above_that_mixture_meV_per_atom": 17}, "structure": {"cell": {"a": 6.519, "b": 3.891, "c": 7.653, "beta": 90.32}, "sites": [["Hf", "1a", 0, 0, 0], ["Zr", "1b", 0.4277, 0.5, 0.4942], ["Ti", "1a", 0.509, 0, 0.8705], ["Pd", "1a", 0.1088, 0, 0.6234], ["Pd", "1a", 0.5978, 0, 0.2431], ["Pd", "1b", 0.3236, 0.5, 0.1229], ["Pd", "1b", 0.8166, 0.5, 0.743], ["As", "1a", 0.1837, 0, 0.3065], ["As", "1a", 0.7082, 0, 0.5625], ["As", "1b", 0.2289, 0.5, 0.8104], ["As", "1b", 0.7229, 0.5, 0.0604]], "relaxed_in": "r²SCAN", "before_relaxation": {"source": "a calculated one from the Open Quantum Materials Database", "space_group": "Pm", "cell": {"a": 6.516, "b": 3.923, "c": 7.704, "beta": 90.37}, "sites": [["Hf", "1a", 0, 0, 0], ["Zr", "1b", 0.4288, 0.5, 0.4961], ["Ti", "1a", 0.5093, 0, 0.8709], ["Pd", "1a", 0.1101, 0, 0.6246], ["Pd", "1a", 0.6017, 0, 0.245], ["Pd", "1b", 0.3222, 0.5, 0.1251], ["Pd", "1b", 0.8161, 0.5, 0.7441], ["As", "1a", 0.1817, 0, 0.3079], ["As", "1a", 0.711, 0, 0.5637], ["As", "1b", 0.2299, 0.5, 0.8127], ["As", "1b", 0.7225, 0.5, 0.0623]]}}, "notes_on_the_results": {"notes": ["Through its 5 As, Hf shares edges with 2 Hf, 2 Ti and 6 Pd, and corners with 4 Zr, 4 Ti and 8 Pd. Through its 5 As, Zr shares edges with 2 Zr, 2 Ti and 6 Pd, and corners with 4 Hf and 8 Pd. Through its 5 As, Ti shares edges with 2 Hf, 2 Zr, 2 Ti and 6 Pd, and corners with 4 Hf and 8 Pd. Through its 4 As, each Pd shares edges with 1 to 2 Hf, 1 to 2 Zr, 1 to 2 Ti and 2 Pd, and corners with 0 to 3 Hf, 0 to 3 Zr, 0 to 3 Ti and 8 Pd (Pd–As–Pd 98 to 128°).", "The formation energy is relative to hcp Hf, ω-Zr (lower in r²SCAN than its usual form), ω-Ti (lower in r²SCAN than its usual form), fcc Pd (ferromagnetic in r²SCAN, unlike the real metal; the moments lower that metal by about 10 meV per Pd atom) and black As (not its usual form).", "No lower state came from starting with parallel or opposed spins.", "It has no gap, as the valence and conduction bands overlap, by at least 0.29 eV.", "With spin–orbit coupling it has no gap, as the valence and conduction bands overlap by at least 0.29 eV. Without it there is none, as they overlap by at least 0.29 eV. The two overlaps come from different k-points, so a change in them needn't all be the coupling's."]}, "run_times": {"relaxation_and_ground_state": ["The learned potential PET-MAD, first guess at the structure, which DFT may not use (11 atoms): 12 s on 4 vCPUs (AMD EPYC).", "r²SCAN single point, 5 runs (11 atoms): from 27 s (168 k-points, light settings) to 55 s (192 k-points, light settings) on 4 vCPUs (Intel Xeon), summing to 3.5 min.", "r²SCAN single point, 8 runs: from 12 s (11 atoms, 168 k-points, spin-polarised, light settings) to 58 s (22 atoms, 96 k-points, spin-polarised, light settings) on 16 vCPUs, summing to 4.2 min.", "r²SCAN relaxation (11 atoms, 192 k-points, 6 steps): 37 s on 16 vCPUs (Intel Xeon).", "r²SCAN single point with band energies, 3 runs (11 atoms, 216 k-points): from 20 s (bands at 40 k-points) to 64 s (bands at 1,081 k-points) on 16 vCPUs, summing to 1.8 min.", "r²SCAN single point with band energies (11 atoms, 216 k-points, bands at 15 k-points): 50 s on 4 vCPUs (Intel Xeon).", "r²SCAN single point with density of states (11 atoms, 96 k-points, 768-point k-mesh for the density of states): 18 s on 16 vCPUs (AMD EPYC).", "r²SCAN+SOC single point with density of states (11 atoms, 96 k-points, 768-point k-mesh for the density of states): 87 s on 16 vCPUs (Intel Xeon).", "r²SCAN+SOC single point with band energies (11 atoms, 96 k-points, bands at 15 k-points): 41 s on 16 vCPUs (Intel Xeon).", "Together these used 2.7 vCPU-hours."]}}